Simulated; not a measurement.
{"formula": "Cs2Li2SnI6", "space_group": "C2/m", "property": "Mössbauer parameters", "of": {"nucleus": "119Sn"}, "method": {"name": "r²SCAN+rVV10", "program": "dft", "known_error": "In our tests its isomer shifts missed 27 measured ones by 0.12 mm/s on average, and its splittings were typically a quarter off, and too large for tin(II)."}, "notes": ["The parameters are for atoms at rest. Velocities are for the γ ray of 23.87 keV. The splitting has the sign of eQVzz, for the excited level's tabulated quadrupole moment Q of −132 mb (Stone, IAEA, INDC(NDS)-0833, 2021).", "The isomer shift is against CaSnO₃ or SnO₂, from the density at the nucleus by a straight line that is fitted to the measured shifts of 27 sites. How well it ranks similar crystals hasn't been tested.", "Spin–orbit coupling is left out, which can move the gradients at and beside Sn and I. In our tests it moved some heavy elements' by next to nothing, and Bi's in Bi₂Se₃ by over half.", "The remaining notes are on the crystal's structure and ground state.", "The gap of a halide in r²SCAN+rVV10 is typically 25 to 35% too narrow, by our tests.", "With spin–orbit coupling a gap in r²SCAN+rVV10 is usually too narrow, so it needn't be nearer the real one than the gap without."], "values": {"sites": {"Sn": {"isomer_shift_mm_per_s": 4.07, "quadrupole_splitting_mm_per_s": -0.29, "Vzz_1e21_V_per_m2": 3.42, "asymmetry": 0.35, "Vzz_axis": "at 13° to its shortest bond (to I)"}}}, "structure": {"cell": {"a": 14.824, "b": 8.515, "c": 8.701, "beta": 117.97}, "sites": [["Cs", "4i", 0.2219, 0, 0.6951], ["Li", "4i", 0.4359, 0, 0.2529], ["Sn", "2a", 0, 0, 0], ["I", "4i", 0.2396, 0, 0.1505], ["I", "8j", 0.0464, 0.2477, 0.2981]], "relaxed_in": "r²SCAN+rVV10", "starting_structure": "a calculated one from the Alexandria database"}, "ground_state": {"method": "r²SCAN+rVV10", "program": "dft", "energy_above_hull_meV_per_atom": 75, "magnetic_order": "none"}, "notes_on_the_results": {"notes": ["By Löwdin's projections, Sn's valence shell holds 1.97 s and 1.63 p electrons, of which the p orbital along the axis of Vzz holds 0.51 electrons, and the two across it 0.56 each on average. These counts move charge from anions to cations, so they compare only between sites with like neighbours, and to about 0.03 electron. In our tests an imbalance of under 0.2 electron followed the gradient poorly. In a few test crystals an s electron was worth about +3.6 mm/s of shift, and a p electron −0.4."]}, "run_times": {"this_property": ["r²SCAN+rVV10 single point with electric field gradients (11 atoms, 96 k-points): 15 s on 16 vCPUs (Intel Xeon).", "r²SCAN+rVV10 single point (11 atoms, 96 k-points): 14 s on 16 vCPUs (Intel Xeon).", "Together these used 7.7 vCPU-minutes."]}}